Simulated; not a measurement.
{"step": "Si• + H₂O → Si–OH + H", "site": "a dangling bond on Si, backed by three C", "place": "0.7 Å into the 4H-SiC from interface 1, the Si face, (0001), of 4H-SiC under nitrided SiO₂", "stack": "nitrided SiO₂ on the polar faces of 4H-SiC", "series": ["a molecule that passivates one dangling bond and frees an H atom (at H183, a dangling bond on Si, backed by three C) in a stack of nitrided SiO₂ on the polar faces of 4H-SiC, by the molecule"], "model": "The clean cell has 283 atoms and is 11.1 × 11.1 Å in the plane. It repeats 15 Å of 4H-SiC and 12 Å of amorphous SiO₂, with no vacuum. In the plane the 4H-SiC has r²SCAN's lattice constant (a = 3.078 Å). The film is one small, fully bonded network of about 2.3 g/cm³, which stands in for the glass. It has five N atoms near interface 1, but its band edges and permittivity are taken as the pure oxide's. Interface 1 has six Si–O and five Si–N bonds to the film, with one C adatom on three Si. Interface 2 has three C–Si and three C–O bonds to the film, with eight threefold N atoms in place of C. The cell is one of 48 networks that were annealed by switching bonds under a model of springs, with three H atoms on chosen sorts of site. The learned potential PET-MAD relaxed the lowest, and r²SCAN chose among eight for a low energy, a clean gap, a small field in the channel and a usual density. The cell was aged until 47 anneals and pushes with PET-MAD proposed nothing that r²SCAN put 0.01 eV lower. r²SCAN then relaxed its atoms and its period. A real interface has many local structures, and this is only one.", "method": "Plane-wave PAW DFT in our DFT code, with waves that fade out about a cutoff of 510 eV and end at 561, the one k-point (¼, ¼, ¼) and 0.01 eV of Gaussian smearing. A model of springs sketched routes for this step, with its possible partners and the sides from which they meet. PET-MAD and another learned potential followed those, and proposed 8 routes. The meta-GGA r²SCAN took a single point at each one's top, and relaxed the ends of each, with all atoms free in a fixed lattice. It ran a climbing-image nudged elastic band of five inner images on 3 of them, and the one with about the lowest top is given, with a preference for the named bonds and for low ends. The screened hybrid HSE06 then relaxed that route's ends and band again. The values in the double range-separated hybrid HISS and the long-range corrected hybrid LC-ωPBE are single points on HSE06's structures. The values in r²SCAN+rVV10 and the GGA RPBE are single points on r²SCAN's structures. The periodic images of each stage's fitted dipole are removed by this study's own model of layered dielectrics. Every functional's start, top and end were solved with a search for lower electronic states. This is one step at one site of one model, and another mechanism can be lower. The energies have no vibrations, tunnelling or temperature.", "known_errors": "Against 10 measured activation energies of H₂'s reaction with dangling bonds and of the H's loss, with zero-point terms, HSE06 was 0.35 eV off on average (16% of their size). That missed our marks, but beat predicting no change between like cases. The others' mean misses were: HISS 0.36 eV (17%), r²SCAN 0.39 eV (18%). At the Si and Ge of a channel, its barriers counted from H₂ in the gas were on average 0.33 eV too low (21%), and its energies to free an H atom 0.48 eV too high (18%). Some of the measured barriers count from H₂ dissolved in the oxide, which could move that first error by 0.1 eV (6%) either way. Those are all in Si, SiGe, SiC or SiO₂, and no other material's, passivant's or step's energy was checked. In 162 cases drawn at random, a wider search from another seed found a top over 0.1 eV lower in r²SCAN for 11, by up to 1.05 eV (65% of its barrier). In 124 cases, VASP's r²SCAN barrier on the same structures differed by 0.01 eV on average (0.9%). A site alone was relaxed once from the clean stack's structure, with no search for lower forms. ", "notes": ["In HSE06 and r²SCAN the step between the relaxed ends differs from its name, as Si177–O284 is bonded at both ends."], "conventions": "The reaction energy is the end's less the start's. Each is this route's own local minimum, with the reactants or the products side by side, and their lowest form can lie well under it. Atoms keep their numbers in the clean stack, but for added ones and the site's own H, which follow those, and z runs across the layers. Each near atom is given in one periodic image, so a bond may cross the cell's edge. An IAO charge is an atom's charge in our DFT code's intrinsic atomic orbitals.", "bonds_in_HSE06": {"broken": ["O284–H286"]}, "barrier_eV": {"HSE06": 0.99, "HISS": 1.08, "LC-ωPBE": 1.06, "r²SCAN": 0.81, "r²SCAN+rVV10": 0.78, "RPBE": 0.82}, "reverse_barrier_eV": {"HSE06": 0.83, "HISS": 1.11, "LC-ωPBE": 1.22, "r²SCAN": 0.81, "r²SCAN+rVV10": 0.79, "RPBE": 0.5}, "reaction_energy_eV": {"HSE06": 0.16, "HISS": -0.03, "LC-ωPBE": -0.16, "r²SCAN": 0.01, "r²SCAN+rVV10": -0.01, "RPBE": 0.32}, "eV over the neutral dangling bond alone and H₂O in the gas": {"start": {"HSE06": -0.02, "HISS": 0.01, "LC-ωPBE": 0.13, "r²SCAN": -0.21, "r²SCAN+rVV10": -0.43, "RPBE": 0.37}, "top": {"HSE06": 0.97, "HISS": 1.09, "LC-ωPBE": 1.19, "r²SCAN": 0.61, "r²SCAN+rVV10": 0.35, "RPBE": 1.19}, "end": {"HSE06": 0.14, "HISS": -0.02, "LC-ωPBE": -0.03, "r²SCAN": -0.2, "r²SCAN+rVV10": -0.44, "RPBE": 0.69}}, "agreement_of_the_functionals": {"spread_of_the_barrier": "0.30 eV, or 30% of HSE06's barrier", "all_give_the_reaction_energy_one_sign": false}, "paths": {"HSE06": {"distance_along_it_angstrom": [0.0, 1.09, 1.88, 3.13, 3.99, 5.64, 7.13], "uncorrected_energy_eV": [0.0, 0.03, 0.98, 0.22, 0.3, 0.31, 0.15], "lengths_angstrom": {"Si177–O284": [1.92, 1.99, 1.75, 1.64, 1.63, 1.64, 1.64], "O284–H286": [0.99, 0.97, 1.22, 2.29, 2.48, 2.3, 2.96]}}, "r²SCAN": {"distance_along_it_angstrom": [0.0, 1.0, 1.78, 2.54, 3.18, 3.93, 4.81], "uncorrected_energy_eV": [0.0, 0.02, 0.81, 0.11, 0.15, 0.09, 0.0], "lengths_angstrom": {"Si177–O284": [1.94, 1.99, 1.76, 1.65, 1.64, 1.64, 1.64], "O284–H286": [0.99, 0.97, 1.22, 2.08, 2.23, 2.47, 2.86]}}}, "hydrogen's_vibrations_in_r²SCAN": {"moving_atoms_with_all_others_held": ["H286"], "harmonic_modes_per_cm": {"start": [840, 1177, 3113], "top": ["1613i", 549, 902], "end": [236, 353, 497]}, "zero_point_energy_to_add_eV": {"barrier": {"H": -0.228, "D": -0.161}, "reverse_barrier": {"H": 0.023, "D": 0.016}, "reaction_energy": {"H": -0.251, "D": -0.177}}}, "rates": {"about": "Estimates as (kT/h) exp(−barrier/kT), with any zero-point term above, and with no entropy or tunnelling. They are for atoms that already lie as at that end, so the supply of a reactant isn't in them. A barrier under 0.15 eV has none, nor has a path with no top between its ends, or an end that is held or that lies over a dip. The isotope ratio is from the harmonic partition functions of the modes above. An error of 0.1 eV is a factor of 18 at 125 °C, and of 6 at 400 °C.", "forward at 125 °C": {"log10_per_second": {"HSE06": 3.3, "HISS": 2.1, "LC-ωPBE": 2.4, "r²SCAN": 5.6, "r²SCAN+rVV10": 5.9, "RPBE": 5.4}, "spread_in_decades": 3.8, "rate_over_that_with_D_for_every_moving_H": 6.4}, "forward at 400 °C": {"log10_per_second": {"HSE06": 7.4, "HISS": 6.8, "LC-ωPBE": 6.9, "r²SCAN": 8.8, "r²SCAN+rVV10": 9.0, "RPBE": 8.7}, "spread_in_decades": 2.2, "rate_over_that_with_D_for_every_moving_H": 2.9}, "reverse at 125 °C": {"log10_per_second": {"HSE06": 2.1, "HISS": -1.4, "LC-ωPBE": -2.8, "r²SCAN": 2.4, "r²SCAN+rVV10": 2.6, "RPBE": 6.3}, "spread_in_decades": 9.1, "rate_over_that_with_D_for_every_moving_H": 1.2}, "reverse at 400 °C": {"log10_per_second": {"HSE06": 6.8, "HISS": 4.7, "LC-ωPBE": 3.8, "r²SCAN": 6.9, "r²SCAN+rVV10": 7.1, "RPBE": 9.2}, "spread_in_decades": 5.4, "rate_over_that_with_D_for_every_moving_H": 1.3}}, "electrons_in_HSE06": {"gap of 4H-SiC, eV": 3.13, "start": {"iao_charges": {"O284": -0.66, "H285": 0.43, "H286": 0.4, "Si177": 1.02}, "hirshfeld_spins": {"Si177": 0.19, "Si146": 0.09, "Si149": 0.07, "Si148": 0.07}, "localised orbitals over the valence edge of 4H-SiC": [{"eV": 2.75, "spin": "up", "filling": 1.0, "largest_shares": {"Si177": 0.19, "Si146": 0.08, "Si149": 0.06, "Si148": 0.06}}]}, "top": {"iao_charges": {"O284": -0.69, "H285": 0.42, "H286": 0.12, "Si177": 1.18}, "hirshfeld_spins": {"H286": 0.27, "O284": 0.12, "Si177": 0.07, "Si199": 0.07}, "localised orbitals over the valence edge of 4H-SiC": [{"eV": 3.14, "spin": "up", "filling": 1.0, "largest_shares": {"H286": 0.36, "O284": 0.1, "Si177": 0.06}}]}, "end": {"iao_charges": {"O284": -0.82, "H285": 0.4, "H286": 0.01, "Si177": 1.28}, "hirshfeld_spins": {"H286": 0.71}}}, "ends_in_HSE06": {"start": [{"atom": "O284", "bonds_angstrom": {"H285": 0.971, "H286": 0.991, "Si177": 1.924}, "bond_angles_degrees": [108.2, 110.1, 115.9]}, {"atom": "H285", "bonds_angstrom": {"O284": 0.971}}, {"atom": "H286", "bonds_angstrom": {"O284": 0.991}}, {"atom": "Si177", "bonds_angstrom": {"C161": 1.854, "C163": 1.855, "C164": 1.862, "O284": 1.924}, "bond_angles_degrees": [97.9, 98.6, 99.7, 116.1, 117.5, 119.6]}], "end": [{"atom": "O284", "bonds_angstrom": {"H285": 0.962, "Si177": 1.637}, "bond_angles_degrees": [118.5]}, {"atom": "H285", "bonds_angstrom": {"O284": 0.962}}, {"atom": "H286", "bonds_angstrom": {}}, {"atom": "Si177", "bonds_angstrom": {"O284": 1.637, "C161": 1.887, "C163": 1.889, "C164": 1.899}, "bond_angles_degrees": [106.2, 108.0, 108.8, 110.3, 111.5, 111.9]}]}, "near_atoms_in_HSE06_angstrom": {"start": {"H286": [0.8, -0.89, -0.52], "O284": [-0.15, -0.98, -0.81], "H285": [-0.69, -0.3, -0.38], "O251": [1.67, 1.44, -0.79], "N188": [-1.0, 2.19, -0.68], "Si177": [-0.19, -1.01, -2.73], "O263": [-0.87, -1.6, 2.31], "C164": [0.24, 0.78, -3.05], "N186": [2.57, -1.49, -0.68], "O226": [1.38, -2.56, 1.39], "O272": [-0.83, 1.04, 2.92], "Si169": [-1.05, 1.98, -2.45], "Si180": [1.93, 1.29, -2.44], "O255": [-3.39, -0.31, -0.82], "Si214": [-1.32, -0.46, 3.36], "Si210": [2.14, -3.01, 0.06], "Si205": [3.61, -0.51, 0.33], "C161": [-1.95, -1.57, -2.93], "C163": [1.15, -2.25, -3.06], "Si220": [-2.25, 3.26, -0.09], "Si174": [-3.21, -0.29, -2.45], "O232": [1.1, -3.86, -0.83], "Si179": [2.81, -1.7, -2.42], "O225": [-2.4, 3.31, 1.53], "O238": [-4.3, -0.83, 1.44], "O243": [-2.91, -0.54, 3.58], "Si149": [0.23, 0.69, -4.93], "Si146": [-1.84, -1.51, -4.87], "Si148": [1.09, -2.21, -4.93]}, "top, those over 0.1 Å from the start": {"H286": [0.0, 0.0, 0.0], "O284": [-0.31, -0.94, -0.72], "H285": [-1.18, -1.21, -0.38], "Si177": [-0.2, -1.02, -2.46]}, "end, those over 0.1 Å from the start": {"H286": [-2.02, 0.49, 0.94], "O284": [-0.21, -1.1, -0.78], "H285": [-1.0, -0.81, -0.31], "Si177": [-0.2, -1.03, -2.41], "N186": [2.67, -1.52, -0.71]}}, "other_routes_in_r²SCAN": ["Its top lies 0.00 eV over the given one's, and in it Si177–O284 doesn't change as named.", "Its top lies 0.11 eV over the given one's, and in it Si177–O284 doesn't change as named."], "run_times": ["r²SCAN relaxation in our DFT code (283 atoms): 42 s on 16 vCPUs (AMD EPYC).", "r²SCAN single point with a search for lower states in our DFT code, 5 runs (282 to 285 atoms): 96 to 970 s each on 16 vCPUs (AMD EPYC, Intel Xeon).", "sketches of the reaction's routes from a model of springs: 4 s on 2 vCPUs (AMD EPYC).", "searches for saddles and their ends with a learned potential, and not DFT (285 atoms): 65 s on one shared H100.", "r²SCAN single point in our DFT code, 8 runs (285 atoms): 104 to 142 s each on 16 vCPUs (AMD EPYC, AMD EPYC 9755, Intel Xeon, Intel Xeon 6975P-C).", "r²SCAN relaxation of a reaction's end in our DFT code, 17 runs (282 to 285 atoms): 91 to 714 s each on 16 vCPUs (AMD EPYC, AMD EPYC 9755, Intel Xeon).", "search of the reaction's routes with the learned potential PET-MAD (285 atoms): 1,573 s on 16 vCPUs (AMD EPYC).", "r²SCAN elastic band in our DFT code, 3 runs (285 atoms): 2,691 to 5,585 s each on 16 vCPUs (AMD EPYC, Intel Xeon).", "HSE06 relaxation in our DFT code (283 atoms): 272 s on 16 vCPUs (AMD EPYC).", "HSE06 single point with a search for lower states in our DFT code, 4 runs (283 to 285 atoms): 34 to 37 s each on one H100.", "HSE06 relaxation of a reaction's end in our DFT code, 2 runs (285 atoms): 649 to 944 s each on 16 vCPUs (AMD EPYC, Intel Xeon).", "HSE06 elastic band in our DFT code (285 atoms): 245 s on one H100.", "HSE06 relaxation of a reaction's end in our DFT code (282 atoms): 18 s on one H200.", "HSE06 single point with a search for lower states in our DFT code (282 atoms): 27 s on one H200.", "HISS single point with a search for lower states in our DFT code, 3 runs (285 atoms): 47 to 48 s each on one H100.", "HISS single point with a search for lower states in our DFT code, 2 runs (282 to 283 atoms): 48 to 56 s each on one H200.", "RPBE single point with a search for lower states in our DFT code, 5 runs (282 to 285 atoms): 116 to 282 s each on 16 vCPUs (AMD EPYC, Intel Xeon).", "r²SCAN+rVV10 single point with a search for lower states in our DFT code, 5 runs (282 to 285 atoms): 126 to 426 s each on 16 vCPUs (AMD EPYC, Intel Xeon).", "LC-ωPBE single point with a search for lower states in our DFT code, 3 runs (285 atoms): 65 to 83 s each on one H100.", "LC-ωPBE single point with a search for lower states in our DFT code, 2 runs (282 to 283 atoms): 71 to 79 s each on one H200.", "r²SCAN displacements of hydrogen in our DFT code, 3 runs (285 atoms): 596 to 951 s each on 16 vCPUs (Intel Xeon)."]}